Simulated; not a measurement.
{"formula": "SnGeTe2", "space_group": "Pnma", "property": "surface energy and band edges", "of": {"face": "(0 0 1)", "termination": "Ge, with Te at 0.09 Å beneath it as cut"}, "method": {"name": "r²SCAN+rVV10 on a slab, with HSE06 for the band edges that are marked so", "program": "dft", "known_error": "In our tests on ten faces, ionisation energies were on average 0.4 eV off in HSE06 and 0.8 in r²SCAN, and up to 1.1 and 1.7 too low (MgO), and seven faces' affinities 0.3 and 0.4 eV off on average, and up to 0.9 and 1.2; the surface energy is untested."}, "notes": ["Layers, chains or molecules can stay where the learned potential left them, with forces under the limit, so the outer atoms' moves are unsure.", "The cut breaks no bond between nearest neighbours.", "The slab is bare and stoichiometric. A learned potential (PET-OMat) chose its cut and starting positions, from which r²SCAN+rVV10 relaxed it, with its middle held. A reconstruction may have been missed.", "The values leave out spin–orbit coupling."], "caution": "The crystal's structure or ground state is in some doubt; see the notes after the results.", "values": {"surface_energy_J_per_m2": 0.12, "cleavage_energy_meV_per_A2": 15.3, "ionisation_energy_eV": 4.61, "electron_affinity_eV": 4.32, "ionisation_energy_hse06_eV": 4.66, "electron_affinity_hse06_eV": 4.07, "gap_at_face_eV": 0.3, "tensile_surface_stress_averaged_over_directions_N_per_m": 0.1, "outer_atoms_move_out_from_slab_middle_A": {"Ge": 0.04}}, "structure": {"cell": {"a": 6.444, "b": 4.175, "c": 19.996}, "sites": [["Sn", "4c", 0.156, 0.25, 0.057], ["Ge", "4c", 0.3279, 0.25, 0.8365], ["Te", "4c", 0.1172, 0.25, 0.4266], ["Te", "4c", 0.3943, 0.25, 0.6592]], "relaxed_in": "r²SCAN+rVV10", "starting_structure": "a calculated one from the Alexandria database", "slab": {"atoms": 32, "thickness_A": 40.0, "surface_cell": {"a": 4.18, "b": 6.44, "gamma": 90.0}}}, "ground_state": {"method": "r²SCAN+rVV10", "program": "dft", "energy_above_hull_meV_per_atom": 109, "magnetic_order": "none"}, "notes_on_the_results": {"notes": ["Another cut of this face gives 0.23 J/m².", "The remaining notes are on the crystal's structure and ground state.", "Another structure of this formula, one from Alexandria in space group R-3m, lies 73 meV per atom below the crystal.", "In r²SCAN+rVV10, a gap as narrow as this crystal's is often half the real one, or less."]}, "run_times": {"this_property": ["The learned potential PET-OMat, first guess at the structure, which DFT may not use (16 atoms): 9 s on 4 vCPUs (Intel Xeon).", "The learned potential PET-OMat, screening and relaxations of candidate slabs, 3 runs (at most 128 atoms): from 51 s (1 face) to 9.3 min (15 faces) on 16 vCPUs, summing to 12 min.", "r²SCAN+rVV10 relaxation in a fixed cell, 9 runs (cell with vacuum): from 21 s (16 atoms, 24 k-points, 5 steps) to 2.2 min (48 atoms, 12 k-points, 9 steps) on 16 vCPUs, summing to 10 min.", "r²SCAN+rVV10 single point, 4 runs (cell with vacuum): from 20 s (16 atoms, 12 k-points) to 43 s (32 atoms, 4 k-points) on 4 vCPUs (AMD EPYC), summing to 1.9 min.", "r²SCAN+rVV10 single point, 12 runs: from 12 s (16 atoms, 70 k-points) to 54 s (48 atoms, 14 k-points, cell with vacuum) on 16 vCPUs, summing to 4.9 min.", "r²SCAN+rVV10 single point with band energies, 4 runs (cell with vacuum): from 37 s (32 atoms, 35 k-points, bands at 26 k-points) to 2.2 min (48 atoms, 14 k-points, bands at 15 k-points) on 16 vCPUs (AMD EPYC), summing to 4.6 min.", "r²SCAN+rVV10 single point with band energies, 2 runs (16 atoms, bands at 1 k-point): 18 s (30 k-points) and 24 s (50 k-points) on 4 vCPUs (AMD EPYC).", "HSE06 single point with band energies, 3 runs (16 atoms, 30 k-points): from 42 s (bands at 4 k-points) to 50 s (bands at 15 k-points) on 32 vCPUs (AMD EPYC), summing to 2.3 min.", "HSE06 single point, 4 runs (cell with vacuum): from 27 s (16 atoms, 12 k-points) to 1.7 min (32 atoms, 4 k-points) on 16 vCPUs (AMD EPYC), summing to 4.2 min.", "Together these used 11 vCPU-hours.", "These runs were for 5 cuts of its faces together."]}}